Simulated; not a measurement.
{"formula": "LaPdSbO6", "space_group": "P312", "property": "point defect", "of": {"defect": "Pd vacancy"}, "method": {"name": "HSE06 supercell at one k-point, with the atoms held where r²SCAN left them after a search in PBEsol, and corrected for its size", "program": "VASP 6.6.1, with our DFT code for the band gap and the permittivities, and pydefect 0.10.1 for the correction"}, "notes": ["Charges from +2 to −4 were calculated, in a supercell of 72 atoms whose images lie 10.5 Å apart. There, at one mean-value k-point, away from Γ, VASP relaxed 41 defect structures with PBEsol, and then, with r²SCAN, the best at each charge that the defect held. A relaxation stops, often at its first step in the second functional, once it is predicted to gain under 4 meV more in the first or 8 meV in the second, and that gain is counted. One that runs out of steps may have up to 50 meV left. The size correction (after Kumagai and Oba) uses a static permittivity of 12.9 to 15.3 by axis.", "At a charge of −2 or above, the vacancy's holes can bond the anions around it in many ways. So further starting structures brought those anions together, or moved one towards the empty site. The most promising new structures, if any, were also relaxed in r²SCAN, and count where it finds them clearly lower. A still lower one isn't ruled out.", "Only the nearest neighbours are listed, so longer bonds may be left out.", "The remaining notes are on the crystal's structure and ground state.", "In our tests on compounds of Rh, Ir, Pd, Pt or Au with oxygen or a halogen, the gap in r²SCAN was typically 30 to 50% narrower than HSE06's, which may itself be too wide."], "caution": "Some of these results are doubtful; see the notes after them.", "structure": {"cell": {"a": 5.232, "c": 5.237}, "sites": [["La", "1a", 0, 0, 0], ["Pd", "1d", "1/3", "2/3", 0.5], ["Sb", "1f", "2/3", "1/3", 0.5], ["O", "6l", 0.3673, 0.0014, 0.7107]], "relaxed_in": "r²SCAN", "starting_structure": "a calculated one, made by putting other elements into a structure from the Materials Project or the Crystallography Open Database and relaxing it with the learned potential PET-OMat"}, "values": {"host_band_gap_eV": 3.55, "stable_charges": [1, 0, -1, -2, -4], "further_charges_may_be_stable": true, "transition_levels": [{"charges": "+1/0", "above_valence_band_eV": 1.33, "below_conduction_band_eV": 2.22}, {"charges": "0/-1", "above_valence_band_eV": 1.82, "below_conduction_band_eV": 1.73}, {"charges": "-1/-2", "above_valence_band_eV": 1.95, "below_conduction_band_eV": 1.6}, {"charges": "-2/-4", "above_valence_band_eV": 2.09, "below_conduction_band_eV": 1.46}]}, "ground_state": {"method": "r²SCAN", "program": "our DFT code", "energy_above_hull_meV_per_atom": 0, "magnetic_order": "none"}, "notes_on_the_results": {"notes": ["VASP then ran HSE06 on seven of the defect's structures and on the perfect cell, with the atoms held. Those are the states that were stable in r²SCAN or might become so, and the hybrid hasn't tested any other charge. The valence-band top is the perfect cell's highest level, moved by r²SCAN's step from its k-point to the true top, and the gap of 3.6 eV is HSE06's by our DFT code. These values leave out spin–orbit coupling, which narrows the ground state's gap by 0.05 eV.", "As the Fermi level rises through the gap, the defect's charge goes from +1 to 0, then −1, then −2, then −4. (+1/0) lies 1.33 eV above the valence-band top and 2.22 eV below the conduction-band bottom. (0/−1) lies 1.82 eV above the valence-band top and 1.73 eV below the conduction-band bottom. (−1/−2) lies 1.95 eV above the valence-band top and 1.60 eV below the conduction-band bottom. (−2/−4) lies 2.09 eV above the valence-band top and 1.46 eV below the conduction-band bottom. It takes more than one electron at once (negative U), and there the charge −3 lies 0.11 eV higher.", "Counting from the valence-band top, the study from r²SCAN's energies, in the same gap, has (+1/0) at 1.27 eV; (0/−1) at 1.62 eV; (−1/−2) at 1.81 eV; (−2/−4) at 2.02 eV.", "At a charge of −4, its 6 nearest O (at first 2.00 Å away) move about 0.25 Å outwards. At a charge of −2, its 6 nearest O (at first 2.00 Å away) move by up to 0.4 Å outwards and 0.3 Å inwards, and two O have formed a bond of 1.50 Å. At a charge of −1, with one unpaired electron and 96% of the atoms' spin on two O, its 6 nearest O (at first 2.00 Å away) move by up to 0.5 Å outwards and 0.4 Å inwards, and two O have formed a bond of 1.34 Å. At a charge of 0, one O atom nearby moves 1.8 Å, into the empty site, and then has 2 O at 1.45 to 1.52 Å. At a charge of +1, with one unpaired electron and 77% of the atoms' spin on two O, one O atom nearby moves 1.8 Å, into the empty site, and then has 2 O at 1.37 Å.", "At a charge of +1, HSE06 leaves a force of 1.7 eV/Å, net of any in the perfect cell, on an atom, so that state might gain up to some tenths of an eV by relaxing.", "The study in r²SCAN has these doubts, which the hybrid hasn't tested. With the Fermi level at the valence-band top, Sb on Pd's site and a distant vacancy of Sb together cost 3.1 eV less, so there this vacancy may turn into such a pair.", "The charge −1 is stable by only 0.06 eV, which is within this method's error, so it may not be stable at all. In such a compound of Pd, HSE06's gap may be too wide as well as too narrow, and the levels' depths err with it."], "on_the_method": {"known_error": "This sort of defect wasn't checked systematically, but donors' levels deeper than 0.1 eV were 0.3 eV from measured ones on average, and anion vacancies' 0.5 eV."}}, "run_times": {"this_property": ["Our DFT code, r²SCAN single point (9 atoms, 81 k-points): 6 s on 4 vCPUs (AMD EPYC).", "Our DFT code, HSE06 single point with band energies (9 atoms, 81 k-points, bands at 7 k-points): 1.8 min on 16 vCPUs (AMD EPYC).", "Our DFT code, r²SCAN single point with band energies (9 atoms, 6×6×6 k-mesh, bands at 4 k-points): 10 s on 4 vCPUs (AMD EPYC).", "Our DFT code, r²SCAN DFPT Γ-point phonons, permittivity and Born charges with their ground state (9 atoms, 5×5×5 k-mesh, further k-points of its own for the field's response): 99 s on 4 vCPUs (Intel Xeon Platinum 8259CL).", "pydefect, finite-size charge corrections, 46 runs: 2 to 4 s each on 4 vCPUs (AMD EPYC), summing to 1.8 min.", "Its runs, timed or not, include those on the perfect crystal, and the semilocal search for the defect's structures."]}}